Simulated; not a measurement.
{"series": "C on Al's site in different crystals", "what_changes": "the host, in order of its band gap", "about": "These values are gathered from the members' own records, and the series may have further members that aren't given here. A pair of members is compared in the methods that have both. The methods disagree on it if two put it in opposite orders, each by more than any stated margin, and it's otherwise too close to tell if one is within that margin. Signs are counted likewise. A percentage is null where the mean size is within the margin. Agreement between methods doesn't show that they're right.", "quantities": [{"quantity": "the donor level, at which it stops being positive, in eV below the conduction-band bottom", "methods_and_checks": ["Each member is one guest atom in a supercell at one k-point, corrected for the cell's size, and usually by a larger cell in r²SCAN, which in narrow gaps has four. With VASP its structures were searched for in PBEsol and relaxed in r²SCAN, with rVV10 where that is named. The hybrids HSE06 and DD-RSH-CAM, in our DFT code, start mainly from those and from each other's, and r²SCAN's levels are set against HSE06's band edges, so the three aren't independent. Spin–orbit coupling is left out. Where an element has several sites, members may be on different ones. A value that isn't settled is left out, and the members' own records have further doubts. On 104 measured levels r²SCAN was 14% of the gap off on average, which passed our mark. It missed on 3d metals on a site and in Ge. On 105 measured levels HSE06 was 13% of the gap off on average, which passed our mark. It missed on 3d metals on a site, on interstitials and in Ge. On 98 measured levels DD-RSH-CAM was 16% of the gap off on average, which passed our mark. It missed on 3d metals on a site, on interstitials, in Ge, on single acceptors, on interstitial hydrogen and on 3d metals. The tests of the method as it's run here weren't blind: the calculation, and our rules for which values count, were refined after results on those cases had been seen, though nothing was fitted to them. In earlier blind tests against measurement, all three passed our mark on hydrogen and missed it on single donors, and r²SCAN passed it on 3d metals and missed it on single acceptors. A level in the gap is never negative, so the tally of signs says nothing here."], "members": [{"member": "In3AlAs4 (P-43m)", "note": "A hydrogen-like model gives it in HSE06.", "r²SCAN+rVV10": 0.07, "HSE06": 0.0, "DD-RSH-CAM": 0.07}, {"member": "GaAlSb2 (P-4m2)", "r²SCAN+rVV10": 0.42, "HSE06": 0.37, "DD-RSH-CAM": 0.52}, {"member": "Al2SbAs (P-4m2)", "r²SCAN+rVV10": 0.52, "HSE06": 0.44, "DD-RSH-CAM": 0.56}, {"member": "Ga7AlAs8 (F-43m)", "r²SCAN": 0.48, "HSE06": 0.3, "DD-RSH-CAM": 0.57}, {"member": "Al4Sb3As (P-43m)", "r²SCAN+rVV10": 0.67, "HSE06": 0.6, "DD-RSH-CAM": 0.69}, {"member": "Ga3AlAs4 (P-43m)", "r²SCAN": 0.52, "HSE06": 0.36, "DD-RSH-CAM": 0.63}, {"member": "Al8SbAs7 (F-43m)", "r²SCAN": 0.5, "HSE06": 0.42, "DD-RSH-CAM": 0.55}, {"member": "AlSb (F-43m)", "r²SCAN+rVV10": 1.07, "HSE06": 1.03, "DD-RSH-CAM": 1.11}, {"member": "GaAlAs2 (P-4m2)", "r²SCAN": 0.61, "HSE06": 0.47, "DD-RSH-CAM": 0.67}, {"member": "AlAs (F-43m)", "r²SCAN": 0.84, "HSE06": 0.74, "DD-RSH-CAM": 0.86}, {"member": "InAl3As4 (P-43m)", "r²SCAN": 0.91, "HSE06": 0.77, "DD-RSH-CAM": 0.9}, {"member": "Ga3AlP4 (P-43m)", "note": "It is (+1/−1) in HSE06 and DD-RSH-CAM.", "r²SCAN": 0.86, "HSE06": 0.73, "DD-RSH-CAM": 0.72}, {"member": "InAlP2 (P-4m2)", "r²SCAN": 1.02, "HSE06": 0.89, "DD-RSH-CAM": 0.96}, {"member": "AlP (F-43m)", "note": "It isn't settled in r²SCAN. It was also given starting structures that our other runs suggested, which other members may have lacked.", "HSE06": 0.51, "DD-RSH-CAM": 0.66}, {"member": "GaAl3P4 (P-43m)", "r²SCAN": 0.69, "HSE06": 0.55, "DD-RSH-CAM": 0.63}, {"member": "InAl3P4 (P-43m)", "r²SCAN": 0.93, "HSE06": 0.8, "DD-RSH-CAM": 0.89}, {"member": "YAl3N4 (Cm)", "note": "It is (+1/−1) in each method.", "r²SCAN": 1.12, "HSE06": 1.12, "DD-RSH-CAM": 1.23}, {"member": "InAl7N8 (Cm)", "r²SCAN": 1.23, "HSE06": 1.19, "DD-RSH-CAM": 1.27}, {"member": "Al7BN8 (Cm)", "note": "It is (+1/−1) in each method.", "r²SCAN": 1.58, "HSE06": 1.65, "DD-RSH-CAM": 1.89}, {"member": "LaAlO3 (R-3c)", "r²SCAN": 1.38, "HSE06": 1.24, "DD-RSH-CAM": 1.34}, {"member": "GaAl7N8 (Cm)", "r²SCAN": 1.55, "HSE06": 1.47, "DD-RSH-CAM": 1.74}, {"member": "ScAl7N8 (Cm)", "note": "It is (+1/−1) in each method.", "r²SCAN": 1.99, "HSE06": 1.97, "DD-RSH-CAM": 2.13}, {"member": "AlN (P6_3mc)", "note": "It was also given starting structures that our other runs suggested, which other members may have lacked.", "r²SCAN": 1.73, "HSE06": 1.65, "DD-RSH-CAM": 1.92}, {"member": "Y3Al5O12 (Ia-3d)", "note": "It is (+1/−1) in each method.", "r²SCAN": 1.28, "HSE06": 1.19, "DD-RSH-CAM": 1.69}, {"member": "MgAl2O4 (Fd-3m)", "r²SCAN": 3.17, "HSE06": 2.88, "DD-RSH-CAM": 3.32}, {"member": "Al2O3 (R-3c)", "r²SCAN": 3.6, "HSE06": 3.36, "DD-RSH-CAM": 3.79}, {"member": "AlF3 (R-3c)", "r²SCAN": 4.77, "HSE06": 4.26, "DD-RSH-CAM": 5.81}], "agreement": {"margin": 0.05, "all methods": {"on_each_member's_sign": {"agree": 26, "disagree": 0, "too_close_to_tell": 1}, "on_each_pair's_order": {"agree": 316, "disagree": 3, "too_close_to_tell": 32}}, "DD-RSH-CAM against HSE06": {"on_each_member's_sign": {"agree": 26, "disagree": 0, "too_close_to_tell": 1}, "on_each_pair's_order": {"agree": 318, "disagree": 2, "too_close_to_tell": 31}, "mean_difference": 0.228, "mean_absolute_difference_as_percent_of_the_mean_size": 20.0, "mean_absolute_difference_in_changes_between_members_as_percent_of_their_mean_size": 22.7}, "r²SCAN against HSE06": {"on_each_member's_sign": {"agree": 21, "disagree": 0}, "on_each_pair's_order": {"agree": 197, "disagree": 0, "too_close_to_tell": 13}, "mean_difference": 0.131, "mean_absolute_difference_as_percent_of_the_mean_size": 10.3, "mean_absolute_difference_in_changes_between_members_as_percent_of_their_mean_size": 10.9}, "r²SCAN+rVV10 against HSE06": {"on_each_member's_sign": {"agree": 4, "disagree": 0, "too_close_to_tell": 1}, "on_each_pair's_order": {"agree": 10, "disagree": 0}, "mean_difference": 0.062, "mean_absolute_difference_as_percent_of_the_mean_size": 12.7, "mean_absolute_difference_in_changes_between_members_as_percent_of_their_mean_size": 4.4}}}, {"quantity": "the acceptor level, at which it turns negative, in eV above the valence-band top", "methods_and_checks": ["Each member is one guest atom in a supercell at one k-point, corrected for the cell's size, and usually by a larger cell in r²SCAN, which in narrow gaps has four. With VASP its structures were searched for in PBEsol and relaxed in r²SCAN, with rVV10 where that is named. The hybrids HSE06 and DD-RSH-CAM, in our DFT code, start mainly from those and from each other's, and r²SCAN's levels are set against HSE06's band edges, so the three aren't independent. Spin–orbit coupling is left out. Where an element has several sites, members may be on different ones. A value that isn't settled is left out, and the members' own records have further doubts. On 104 measured levels r²SCAN was 14% of the gap off on average, which passed our mark. It missed on 3d metals on a site and in Ge. On 105 measured levels HSE06 was 13% of the gap off on average, which passed our mark. It missed on 3d metals on a site, on interstitials and in Ge. On 98 measured levels DD-RSH-CAM was 16% of the gap off on average, which passed our mark. It missed on 3d metals on a site, on interstitials, in Ge, on single acceptors, on interstitial hydrogen and on 3d metals. The tests of the method as it's run here weren't blind: the calculation, and our rules for which values count, were refined after results on those cases had been seen, though nothing was fitted to them. In earlier blind tests against measurement, all three passed our mark on hydrogen and missed it on single donors, and r²SCAN passed it on 3d metals and missed it on single acceptors. A level in the gap is never negative, so the tally of signs says nothing here."], "members": [{"member": "In3AlAs4 (P-43m)", "note": "None was found in each method."}, {"member": "GaAlSb2 (P-4m2)", "r²SCAN+rVV10": 1.0, "HSE06": 1.02, "DD-RSH-CAM": 0.95}, {"member": "Al2SbAs (P-4m2)", "r²SCAN+rVV10": 1.17, "HSE06": 1.21, "DD-RSH-CAM": 1.19}, {"member": "Ga7AlAs8 (F-43m)", "r²SCAN": 1.24, "HSE06": 1.3, "DD-RSH-CAM": 1.4}, {"member": "Al4Sb3As (P-43m)", "r²SCAN+rVV10": 1.1, "HSE06": 1.1, "DD-RSH-CAM": 1.09}, {"member": "Ga3AlAs4 (P-43m)", "r²SCAN": 1.33, "HSE06": 1.33, "DD-RSH-CAM": 1.47}, {"member": "Al8SbAs7 (F-43m)", "r²SCAN": 1.57, "HSE06": 1.62, "DD-RSH-CAM": 1.63}, {"member": "AlSb (F-43m)", "r²SCAN+rVV10": 1.11, "HSE06": 1.1, "DD-RSH-CAM": 1.06}, {"member": "GaAlAs2 (P-4m2)", "r²SCAN": 1.49, "HSE06": 1.49, "DD-RSH-CAM": 1.61}, {"member": "AlAs (F-43m)", "r²SCAN": 1.7, "HSE06": 1.77, "DD-RSH-CAM": 1.79}, {"member": "InAl3As4 (P-43m)", "r²SCAN": 1.58, "HSE06": 1.68, "DD-RSH-CAM": 1.68}, {"member": "Ga3AlP4 (P-43m)", "note": "It is (+1/−1) in HSE06 and DD-RSH-CAM.", "r²SCAN": 1.54, "HSE06": 1.56, "DD-RSH-CAM": 1.66}, {"member": "InAlP2 (P-4m2)", "r²SCAN": 1.54, "HSE06": 1.5, "DD-RSH-CAM": 1.61}, {"member": "AlP (F-43m)", "note": "It isn't settled in r²SCAN. It was also given starting structures that our other runs suggested, which other members may have lacked.", "HSE06": 1.82, "DD-RSH-CAM": 2.01}, {"member": "GaAl3P4 (P-43m)", "r²SCAN": 1.86, "HSE06": 1.8, "DD-RSH-CAM": 1.94}, {"member": "InAl3P4 (P-43m)", "r²SCAN": 1.83, "HSE06": 1.77, "DD-RSH-CAM": 1.9}, {"member": "YAl3N4 (Cm)", "note": "It is (+1/−1) in each method.", "r²SCAN": 2.59, "HSE06": 2.61, "DD-RSH-CAM": 3.03}, {"member": "InAl7N8 (Cm)", "r²SCAN": 3.94, "HSE06": 3.91, "DD-RSH-CAM": 4.3}, {"member": "Al7BN8 (Cm)", "note": "It is (+1/−1) in each method.", "r²SCAN": 3.5, "HSE06": 3.4, "DD-RSH-CAM": 4.0}, {"member": "LaAlO3 (R-3c)", "r²SCAN": 4.4, "HSE06": 4.35, "DD-RSH-CAM": 5.12}, {"member": "GaAl7N8 (Cm)", "r²SCAN": 4.14, "HSE06": 4.04, "DD-RSH-CAM": 4.69}, {"member": "ScAl7N8 (Cm)", "note": "It is (+1/−1) in each method.", "r²SCAN": 3.36, "HSE06": 3.37, "DD-RSH-CAM": 3.87}, {"member": "AlN (P6_3mc)", "note": "It was also given starting structures that our other runs suggested, which other members may have lacked.", "r²SCAN": 4.11, "HSE06": 4.03, "DD-RSH-CAM": 4.71}, {"member": "Y3Al5O12 (Ia-3d)", "note": "It is (+1/−1) in each method.", "r²SCAN": 4.98, "HSE06": 5.09, "DD-RSH-CAM": 6.39}, {"member": "MgAl2O4 (Fd-3m)", "r²SCAN": 5.07, "HSE06": 4.98, "DD-RSH-CAM": 6.39}, {"member": "Al2O3 (R-3c)", "r²SCAN": 5.17, "HSE06": 5.02, "DD-RSH-CAM": 6.44}, {"member": "AlF3 (R-3c)", "r²SCAN": 6.25, "HSE06": 6.39, "DD-RSH-CAM": 9.81}], "agreement": {"margin": 0.05, "all methods": {"on_each_member's_sign": {"agree": 26, "disagree": 0}, "on_each_pair's_order": {"agree": 303, "disagree": 2, "too_close_to_tell": 20}}, "DD-RSH-CAM against HSE06": {"on_each_member's_sign": {"agree": 26, "disagree": 0}, "on_each_pair's_order": {"agree": 304, "disagree": 0, "too_close_to_tell": 21}, "mean_difference": 0.48, "mean_absolute_difference_as_percent_of_the_mean_size": 18.4, "mean_absolute_difference_in_changes_between_members_as_percent_of_their_mean_size": 38.9}, "r²SCAN against HSE06": {"on_each_member's_sign": {"agree": 21, "disagree": 0}, "on_each_pair's_order": {"agree": 193, "disagree": 2, "too_close_to_tell": 15}, "mean_difference": 0.00857, "mean_absolute_difference_as_percent_of_the_mean_size": 2.1, "mean_absolute_difference_in_changes_between_members_as_percent_of_their_mean_size": 5.1}, "r²SCAN+rVV10 against HSE06": {"on_each_member's_sign": {"agree": 4, "disagree": 0}, "on_each_pair's_order": {"agree": 5, "disagree": 0, "too_close_to_tell": 1}, "mean_difference": -0.0125, "mean_absolute_difference_as_percent_of_the_mean_size": 1.6, "mean_absolute_difference_in_changes_between_members_as_percent_of_their_mean_size": 29.8}}}, {"quantity": "formation energy from the elements at 0 K, with the Fermi level in mid-gap, in eV", "methods_and_checks": ["The guest comes from its element at 0 K, and any atom that it replaces returns to its own, so no compound limits their chemical potentials. The Fermi level is in the middle of HSE06's gap, and each method has its own lowest charge there. The elements have r²SCAN's structures and magnetic orders in each method, but for weak moments and moves worth under 0.05 eV, and any change that r²SCAN found in a larger supercell is added in each. Unless it's noted otherwise, the r²SCAN and rev-vdW-DF2 values are VASP's, shifted by our DFT code's difference from it on single points in r²SCAN. The HSE06 value comes from the same code and supercells as its levels, with no dispersion forces. The rev-vdW-DF2 value comes from single points in VASP on r²SCAN's structures and spins, at each charge within 0.5 eV of the lowest in r²SCAN. HSE06's and rev-vdW-DF2's formation energies haven't been checked against measurements."], "members": [{"member": "In3AlAs4 (P-43m)", "r²SCAN+rVV10": 5.29, "HSE06": 5.33, "rev-vdW-DF2": 4.57}, {"member": "GaAlSb2 (P-4m2)", "r²SCAN+rVV10": 4.5, "HSE06": 4.72, "rev-vdW-DF2": 4.02}, {"member": "Al2SbAs (P-4m2)", "r²SCAN+rVV10": 4.92, "HSE06": 5.07, "rev-vdW-DF2": 4.37}, {"member": "Ga7AlAs8 (F-43m)", "r²SCAN": 5.26, "HSE06": 5.23, "rev-vdW-DF2": 4.57}, {"member": "Al4Sb3As (P-43m)", "r²SCAN+rVV10": 4.85, "HSE06": 5.05, "rev-vdW-DF2": 4.36}, {"member": "Ga3AlAs4 (P-43m)", "r²SCAN": 5.2, "HSE06": 5.18, "rev-vdW-DF2": 4.53}, {"member": "Al8SbAs7 (F-43m)", "r²SCAN": 4.8, "HSE06": 4.86, "rev-vdW-DF2": 4.23}, {"member": "AlSb (F-43m)", "r²SCAN+rVV10": 4.8, "HSE06": 5.09, "rev-vdW-DF2": 4.35}, {"member": "GaAlAs2 (P-4m2)", "r²SCAN": 5.26, "HSE06": 5.24, "rev-vdW-DF2": 4.58}, {"member": "AlAs (F-43m)", "r²SCAN": 5.5, "HSE06": 5.51, "rev-vdW-DF2": 4.84}, {"member": "InAl3As4 (P-43m)", "r²SCAN": 5.69, "HSE06": 5.7, "rev-vdW-DF2": 5.01}, {"member": "Ga3AlP4 (P-43m)", "r²SCAN": 5.03, "HSE06": 5.0, "rev-vdW-DF2": 4.49}, {"member": "InAlP2 (P-4m2)", "r²SCAN": 5.58, "HSE06": 5.64, "rev-vdW-DF2": 5.01}, {"member": "AlP (F-43m)", "note": "It was also given starting structures that our other runs suggested, which other members may have lacked.", "HSE06": 5.08}, {"member": "GaAl3P4 (P-43m)", "r²SCAN": 4.97, "HSE06": 4.98, "rev-vdW-DF2": 4.45}, {"member": "InAl3P4 (P-43m)", "r²SCAN": 5.34, "HSE06": 5.38, "rev-vdW-DF2": 4.8}, {"member": "YAl3N4 (Cm)", "r²SCAN": 4.86, "HSE06": 4.73, "rev-vdW-DF2": 4.65}, {"member": "InAl7N8 (Cm)", "r²SCAN": 6.43, "HSE06": 6.36, "rev-vdW-DF2": 5.9}, {"member": "Al7BN8 (Cm)", "r²SCAN": 5.73, "HSE06": 5.66, "rev-vdW-DF2": 5.3}, {"member": "LaAlO3 (R-3c)", "note": "The shift of VASP's values is 0.31 eV downwards.", "r²SCAN": 8.38, "HSE06": 8.08, "rev-vdW-DF2": 8.11}, {"member": "GaAl7N8 (Cm)", "r²SCAN": 6.95, "HSE06": 6.79, "rev-vdW-DF2": 6.22}, {"member": "ScAl7N8 (Cm)", "r²SCAN": 6.61, "HSE06": 6.49, "rev-vdW-DF2": 6.16}, {"member": "AlN (P6_3mc)", "note": "It was also given starting structures that our other runs suggested, which other members may have lacked.", "r²SCAN": 7.07, "HSE06": 6.91, "rev-vdW-DF2": 6.34}, {"member": "Y3Al5O12 (Ia-3d)", "note": "The shift of VASP's values is 0.24 eV downwards.", "r²SCAN": 6.46, "HSE06": 6.11, "rev-vdW-DF2": 6.07}, {"member": "MgAl2O4 (Fd-3m)", "note": "The shift of VASP's values is 0.31 eV downwards.", "r²SCAN": 9.59, "HSE06": 9.24, "rev-vdW-DF2": 9.22}, {"member": "Al2O3 (R-3c)", "note": "The shift of VASP's values is 0.30 eV downwards.", "r²SCAN": 9.29, "rev-vdW-DF2": 8.76}, {"member": "AlF3 (R-3c)", "note": "The shift of VASP's values is 0.60 eV downwards.", "r²SCAN": 13.81, "HSE06": 13.25, "rev-vdW-DF2": 12.93}], "agreement": {"margin": 0.1, "all methods": {"on_each_member's_sign": {"agree": 26, "disagree": 0}, "on_each_pair's_order": {"agree": 276, "disagree": 8, "too_close_to_tell": 36}}, "rev-vdW-DF2 against HSE06": {"on_each_member's_sign": {"agree": 25, "disagree": 0}, "on_each_pair's_order": {"agree": 259, "disagree": 8, "too_close_to_tell": 33}, "mean_difference": -0.501, "mean_absolute_difference_as_percent_of_the_mean_size": 8.3, "mean_absolute_difference_in_changes_between_members_as_percent_of_their_mean_size": 16.1}, "r²SCAN against HSE06": {"on_each_member's_sign": {"agree": 20, "disagree": 0}, "on_each_pair's_order": {"agree": 178, "disagree": 0, "too_close_to_tell": 12}, "mean_difference": 0.109, "mean_absolute_difference_as_percent_of_the_mean_size": 2.0, "mean_absolute_difference_in_changes_between_members_as_percent_of_their_mean_size": 9.6}, "r²SCAN+rVV10 against HSE06": {"on_each_member's_sign": {"agree": 5, "disagree": 0}, "on_each_pair's_order": {"agree": 7, "disagree": 0, "too_close_to_tell": 3}, "mean_difference": -0.18, "mean_absolute_difference_as_percent_of_the_mean_size": 3.6, "mean_absolute_difference_in_changes_between_members_as_percent_of_their_mean_size": 45.2}}}]}